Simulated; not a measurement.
{"formula": "GeO", "space_group": "Pca2_1", "property": "point defect", "of": {"defect": "Ge vacancy"}, "method": {"name": "r²SCAN+rVV10 supercell at one k-point, searched from several starting structures in PBEsol, corrected for its size, and set against HSE06's band edges", "program": "VASP 6.6.1, with our DFT code for the band edges and the permittivity, and pydefect 0.10.1 for the correction"}, "notes": ["Charges from +2 to −2 were calculated, in a supercell of 64 atoms whose images lie 10.5 Å apart. There, at one mean-value k-point, away from Γ, VASP relaxed 24 defect structures with PBEsol, and then, with r²SCAN+rVV10, the best at each charge that the defect held. A relaxation stops, often at its first step in the second functional, once it is predicted to gain under 4 meV more in the first or 8 meV in the second, and that gain is counted. One that runs out of steps may have up to 50 meV left. The size correction (after Kumagai and Oba) uses a static permittivity of 8.1 to 11.7 by axis.", "At a charge of 0 or above, the vacancy's holes can bond the anions around it in many ways. So further starting structures brought those anions together, or moved one towards the empty site. The most promising new structures, if any, were also relaxed in r²SCAN+rVV10, and count where it finds them clearly lower. A still lower one isn't ruled out.", "The remaining notes are on the crystal's structure and ground state.", "The gap in r²SCAN+rVV10 is typically 20 to 30% too narrow, by our tests."], "caution": "Some of these results are doubtful; see the notes after them.", "values": {"host_band_gap_eV": 2.71, "stable_charges": [-1, -2], "further_charges_may_be_stable": true, "transition_levels": [{"charges": "-1/-2", "above_valence_band_eV": null, "below_conduction_band_eV": null}], "formation_energy_with_fermi_level_at_valence_band_top_eV": {"-1": null, "-2": 3.41}, "formation_energy_with_fermi_level_in_mid_gap_eV": 0.7, "growth_for_these_energies": {"favours_the_defect": "most", "chemical_potentials_from_elements_at_0_K_eV": {"Ge": 0.0}, "in_equilibrium_with": ["the phases into which the crystal would decompose, in its place", "elemental Ge"]}}, "structure": {"cell": {"a": 5.054, "b": 5.268, "c": 4.739}, "sites": [["Ge", "4a", 0.0372, 0.22, 0], ["O", "4a", 0.1232, 0.0951, 0.369]], "relaxed_in": "r²SCAN+rVV10", "starting_structure": "a guess, made by putting other elements into another crystal's structure, and relaxing or resizing it with learned potentials"}, "ground_state": {"method": "r²SCAN+rVV10", "program": "our DFT code", "energy_above_hull_meV_per_atom": 170, "magnetic_order": "none"}, "notes_on_the_results": {"notes": ["Aligned by the mean electrostatic potential, HSE06's valence-band top lies 0.26 eV below r²SCAN+rVV10's, and its conduction-band bottom 0.29 eV above r²SCAN+rVV10's, whose gap is 2.16 eV with the supercell's settings. Unless it is said below, a deep level stays put while those edges move, so its depth changes by that edge's shift.", "The level (−1/−2) isn't settled: at a charge of −1, no state was found that holds its hole, but with a calculated band mass of 1 free-electron masses that would be bound too tightly for a hydrogen-like model. It isn't clear whether one of its orbitals shifts with a band edge from r²SCAN to HSE06, which leaves its donor level unsettled.", "At a charge of −2, its 3 nearest O (at first 1.92 to 1.95 Å away) move about 0.2 Å outwards. At a charge of 0, one O atom nearby moves 2.0 Å away from the site, and then has 2 Ge at 1.75 to 1.96 Å.", "At a charge of +2 it or the atoms near it can rearrange, but the best such structure that was found misses being stable by 0.72 eV where it comes nearest: one O atom nearby moves 2.4 Å away from the site, and then has 2 Ge at 1.75 to 1.91 Å, while one other O atom moves 1.5 Å.", "These energies put the crystal 170 meV per atom above its competing phases of other formulas, so it is taken as level with them, which narrows the chemical potentials' range or fixes them.", "These further numbers aren't settled. By r²SCAN+rVV10's own states, at +2, +1, 0 and −2, (0/−2) lies 0.23 eV above the valence-band top. With a calculated band mass of 1 free-electron masses, a hydrogen-like model would bind the hole at a charge of −1 by roughly 0.55 eV, though it doesn't hold for so tight an orbit.", "Whether a charge more positive than −1 is stable isn't known, since that turns on an energy that this method can't give.", "These numbers aren't settled, and are only for information. With the Fermi level at the valence-band top, the formation energy came out at 3.67 eV at a charge of +2, 3.19 eV at +1, 2.95 eV at 0 and 3.16 eV or less at −1. A bound isn't a run's energy, but that of the next charge with a weakly bound carrier added.", "O₂ is taken as no richer than at 1000 K and 1 bar, and all else is at 0 K. With the Fermi level less than 1.01 eV below the conduction-band bottom its energy is below zero, so it would form until it had pushed the Fermi level back. No growth is in equilibrium with so unstable a crystal. Its own atoms' chemical potentials are on average 0.17 eV higher than those that are used, and one element's may be many times that, which would shift the formation energies, but not the levels.", "Only the nearest neighbours are listed, so longer bonds may be left out. HSE06 often makes so wide a gap too narrow, by a few tenths of an eV or, in the widest, by over 2 eV, so levels may lie further from one edge or both than is given, and one just inside the true gap may be missed. The edges' error also passes into the formation energies of charged states, and of those with a shallow or localised carrier."], "on_the_method": {"known_error": "This sort of defect wasn't checked systematically, but donors' levels deeper than 0.1 eV were 0.4 eV from measured ones on average, and anion vacancies' 0.6 eV; formation energies were 0.5 eV off for Schottky and Frenkel pairs, nearly all in halides, and a like calculation of neutral oxygen vacancies was 0.8 eV off."}}, "run_times": {"this_property": ["Our DFT code, r²SCAN single point, 2 runs (8 atoms): 8 s (96 k-points) and 16 s (300 k-points) on 4 vCPUs (AMD EPYC).", "Our DFT code, r²SCAN single point with band energies, 2 runs (8 atoms, 96 k-points): 10 s (bands at 21 k-points) and 19 s (bands at 114 k-points) on 4 vCPUs (AMD EPYC).", "Our DFT code, HSE06 single point with band energies (8 atoms, 5×5×5 k-mesh, bands at 2 k-points): 34 s on 16 vCPUs (AMD EPYC).", "Our DFT code, r²SCAN single point with band energies (8 atoms, 192 k-points, bands at 4 k-points): 9 s on 4 vCPUs (AMD EPYC).", "Our DFT code, r²SCAN DFPT Γ-point phonons, permittivity and Born charges with their ground state (8 atoms, 108 k-points, further k-points of its own for the field's response): 20 s on 16 vCPUs (AMD EPYC).", "pydefect, finite-size charge corrections, 18 runs: 2 to 3 s each on 4 vCPUs (AMD EPYC), summing to 42 s.", "Its runs, timed or not, include those on the perfect crystal, and any on an element, but not those behind its hull of competing phases."]}}